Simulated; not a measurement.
{"step": "CHCHCHCCH* → CHCCHCHC* + H*", "face": "Ru(10-11)", "about": "Part of a network of reactions for the thermal atomic layer deposition of Ru on itself. The slab was cut from the crystal at rev-vdW-DF2's lattice (a = 2.711, c = 4.276 Å), and is 6.5 Å thick, with its lowest 50% of atoms held. In rev-vdW-DF2 its surface energy is 10% above that of the lowest face that was tried, (0001). In rev-vdW-DF2's tests of this slab with Cl, CO and an adatom, a finer k-mesh than the energies' moved an energy of adsorption by up to 0.02 eV (1.0%), a wider cell (where the site was the same) by 0.008 eV (0.4%), and more held layers by 0.09 eV (4.8%), where the percentages are of those energies' mean size.", "method": "Plane-wave PAW DFT in our DFT code. rev-vdW-DF2 made the structures and vibrations, from starts that learned potentials proposed, and r²SCAN+rVV10, optB88-vdW and RPBE are single points on those structures. optB88-vdW is close kin to rev-vdW-DF2, so their agreement shows little, and RPBE has no dispersion, so it binds large fragments too weakly. A star marks what is adsorbed. Each fragment is alone in its cell on a clean face, where a film that grows is crowded and rough. Energies are electronic, with no zero-point energy unless they say so. The slab is Ru56, with its lowest 28 atoms held, in a cell of 0.93 nm² by 22.5 Å, with a dipole correction. Its k-mesh is 2×2 shifted for structures and 3×3 for energies, which are extrapolated from a Gaussian smearing of 0.2 eV. Each energy had a search for lower electronic states. rev-vdW-DF2's also tested for a magnet, and the other methods have spin only where it found one. Wavenumbers are with the slab held still, so by the reduced mass the stretch of a bond to one of its atoms is too low, by up to about half where that atom is much the lighter. Reactants and products are each at their lowest found, and apart, from runs that aren't among those timed here. Atoms count as bonded within 1.22 times the sum of their covalent radii plus 0.1 Å, and hollows of different stacking aren't told apart.", "search": "The learned potential PET-MAD began 18 scans and 40 guesses with the bonds half made, and refined the lowest, which it also tried at 24 other places. Another learned potential climbed from 32 copies of the lowest tops. DFT tried 3 of the lowest paths, and a lower one may exist. Moves between sites and conformers are taken to be faster than the step. One calculator jumped between all these structures, which is the likely cause of any warning on its trajectory's energy.", "known_errors": ["Against 15 barriers of small molecules on Ru, Rh, Ir and NiAl, derived from measurements (three are those of functionals that match molecular beams, one of them RPBE), the mean absolute error was 0.41 eV (46% of the mean size) in rev-vdW-DF2, 0.50 (55%) in r²SCAN+rVV10, 0.35 (39%) in optB88-vdW and 0.16 (18%) in RPBE. On average rev-vdW-DF2 put the 7 from the gas 0.56 eV (77%) too low, the 5 splittings on the surface 0.29 eV (31%) too low and the 3 recombinations 0.28 eV (22%) too high. In rev-vdW-DF2, 29 differences between them of over 0.2 eV (0.87 on average) were 58% off, and 86% had the right sign. So rev-vdW-DF2 missed our pass mark (0.2 eV and 25%, with differences under 50% off and 85% right in sign). RPBE met it. Trends between faces are barely tested. No measured case had a halogen, a precursor or a large ligand, or was on Mo or a silicide.", "A random 162 steps were searched again on PET-MAD alone, about three times as hard and from another seed. In rev-vdW-DF2 its top was over 0.1 eV lower (about 14% of a typical barrier) in 24, and that much higher in 11. Only 10 of the lower ones were converged saddles that lead to the products, and those were at most 0.5 eV lower.", "As a test of the program alone, VASP made r²SCAN+rVV10 single points on the same structures for 1099 steps of smaller fragments without spin. Its barriers differed from our DFT code's by a mean 0.004 eV (0.6% of their mean size), and by at most 0.03."], "outcome": "The top is a saddle that was converged on DFT's forces, with a negative curvature along its mode. DFT relaxations from its two sides gave the structures before and after it. Those could stop at 0.05 eV/Å, so either may be a shelf and no true minimum.", "top_above_the_reactants_eV": {"rev-vdW-DF2": 0.37, "r²SCAN+rVV10": 0.38, "optB88-vdW": 0.38, "RPBE": 0.36, "range": "0.02 eV, 5% of their mean size (0.01 eV without RPBE)"}, "reaction_energy_eV": {"rev-vdW-DF2": -0.4, "r²SCAN+rVV10": -0.46, "optB88-vdW": -0.36, "RPBE": -0.41, "range": "0.10 eV, 25% of their mean size (0.10 eV without RPBE)", "signs": "agree"}, "rates": {"about": "By transition-state theory, at kT/h over the highest in free energy of the top and the two sides, with no tunnelling, diffusion or count of equivalent paths. Where two fragments meet, a constant is per site, and is to be multiplied by both coverages. The adsorbate's atoms vibrate harmonically on a rigid slab, with imaginary modes and those under 50 cm⁻¹ raised to that, which understates the entropy of what is loosely bound.", "°C": [200, 300, 400], "forward": {"rev-vdW-DF2_zero_point_change_to_the_top_eV": -0.12, "rev-vdW-DF2_prefactor_over_the_top_at_300_°C_per_s": "1.3e+13", "log10_rate_constant_per_s": {"rev-vdW-DF2": [10.4, 10.9, 11.3], "r²SCAN+rVV10": [10.3, 10.8, 11.2], "optB88-vdW": [10.2, 10.8, 11.2], "RPBE": [10.4, 11.0, 11.4], "range": [0.2, 0.2, 0.2], "range_without_RPBE": [0.2, 0.1, 0.1]}}, "backward": {"rev-vdW-DF2_zero_point_change_to_the_top_eV": -0.03, "rev-vdW-DF2_prefactor_over_the_top_at_300_°C_per_s": "1.3e+13", "log10_rate_constant_per_s": {"rev-vdW-DF2": [5.2, 6.6, 7.6], "r²SCAN+rVV10": [4.4, 6.0, 7.1], "optB88-vdW": [5.5, 6.9, 7.9], "RPBE": [5.2, 6.6, 7.6], "range": [1.1, 0.9, 0.8], "range_without_RPBE": [1.1, 0.9, 0.8]}}}, "in_rev-vdW-DF2": {"apart": {"CHCHCHCCH*": "C to 2 Ru (×2); C to 1 Ru (×2); C to 3 Ru", "CHCCHCHC*": "C to 4 Ru; C to 1 Ru (×2); C to 2 Ru (×2)", "H*": "H to 3 Ru"}, "along_the_path": {"before": {"eV_against_the_top_on_the_structures_mesh": -0.37, "parting_C8–H9_Å": 1.15, "bonded": "C to 2 Ru (×2); C to 1 Ru (×2); C to 3 Ru"}, "top": {"eV_against_the_top_on_the_structures_mesh": 0.0, "parting_C8–H9_Å": 1.61, "bonded": "C to 2 Ru (×2); C to 1 Ru (×2); C to 3 Ru; H to 1 Ru"}, "after": {"eV_against_the_top_on_the_structures_mesh": -0.61, "parting_C8–H9_Å": 2.75, "bonded": "C to 2 Ru (×2); C to 1 Ru (×2); C to 3 Ru; H to 2 Ru"}}, "at_the_top": {"bonds_to_the_slab_Å": {"C1–Ru(s)": [2.06, 2.07], "C3–Ru(s)": [2.11, 2.17], "C4–Ru(s)": [2.38], "C6–Ru(s)": [2.22], "C8–Ru(s)": [1.98, 2.04, 2.11], "H9–Ru(s)": [1.68]}, "own_bonds_Å": {"C1–H2": 1.1, "C1–C3": 1.41, "C3–C4": 1.43, "C4–H5": 1.09, "C4–C6": 1.46, "C6–H7": 1.09, "C6–C8": 1.43}, "bader_charge_e": -1.04, "bader_charges_e": {"C1": -0.32, "H2": 0.06, "C3": -0.27, "C4": -0.07, "H5": 0.06, "C6": -0.08, "H7": 0.06, "C8": -0.43, "H9": -0.05}, "work_function_eV": {"clean": 5.2, "with_it": 4.59}, "d_band_centre_of_the_bonded_atoms_when_clean_eV": -1.38, "largest_move_of_a_slab_atom_Å": 0.16, "wavenumbers_cm-1": "798i 191 216 252 293 328 377 413 442 490 544 569 664 699 757 825 933 1014 1031 1150 1230 1324 1386 1797 2979 3043 3058", "structure_Å": "C1 0.00 0.00 1.44; H2 -0.48 0.00 2.43; C3 1.40 -0.08 1.27; C4 2.48 -0.62 2.04; H5 2.33 -1.42 2.77; C6 3.66 0.23 2.12; H7 4.41 0.10 2.90; C8 3.56 1.39 1.29; H9 4.51 2.60 1.80; Ru(s) -0.56 -1.43 0.05; Ru(s) -0.55 1.42 0.06; Ru(s) 2.17 -1.40 -0.19; Ru(s) 2.16 1.33 -0.19; Ru(s) 4.46 -0.07 0.07; Ru(s) 4.41 2.76 0.13"}}, "run_times": ["a search for a fragment's poses with the learned potential PET-MAD (65 atoms): 348 s on 16 vCPUs (AMD EPYC).", "a search for a step's saddles with the learned potential PET-MAD (65 atoms): 777 s on 16 vCPUs (Intel Xeon).", "rev-vdW-DF2 search for a saddle and its ends in our DFT code, with the learned potential PET-MAD choosing the steps (65 atoms): 1,556 s on 16 vCPUs (Intel Xeon).", "rev-vdW-DF2 relaxation of a slab in our DFT code (56 atoms): 27 s on 16 vCPUs (AMD EPYC).", "rev-vdW-DF2 single point on a slab in our DFT code, with a search for lower electronic states, 3 runs (56 to 65 atoms): 19 to 749 s each on 16 vCPUs (AMD EPYC, Intel Xeon).", "r²SCAN+rVV10 single point on a slab in our DFT code, with a search for lower electronic states, 2 runs (56 to 65 atoms): 134 to 234 s each on 16 vCPUs (AMD EPYC, Intel Xeon).", "optB88-vdW single point on a slab in our DFT code, with a search for lower electronic states, 2 runs (56 to 65 atoms): 43 to 45 s each on 16 vCPUs (AMD EPYC).", "RPBE single point on a slab in our DFT code, with a search for lower electronic states, 2 runs (56 to 65 atoms): 38 to 65 s each on 16 vCPUs (AMD EPYC, Intel Xeon).", "searches for saddles and their ends with a learned potential, and not DFT (65 atoms): 19 s on one shared H100.", "rev-vdW-DF2 force constants of an adsorbate by finite differences in our DFT code, 2 runs (65 atoms): 227 to 386 s each on 16 vCPUs (AMD EPYC)."]}